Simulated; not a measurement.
{"formula": "Hf2ZrCo2Si3", "space_group": "Cmcm", "property": "plasma frequency and Fermi velocity", "method": {"name": "r²SCAN", "program": "The DFT code and BoltzTraP2 26.3.1", "known_error": "In our tests on 28 metals, its plasma frequencies missed the measured ones by 13% in the median and were mostly too high, most of all in the magnets Fe and FeSn, at 1.7 and 2.6 times the measured."}, "notes": ["BoltzTraP2 interpolated the bands from 428 irreducible k-points. The sums over the Fermi surface are at 300 K, without spin–orbit coupling. The plasma frequency is Drude's, unscreened. All electrons are taken to have one mean free path λ, which isn't calculated. Correlations that make electrons heavier are left out.", "These are the figures of the magnetic order that is given, and can change much with that order.", "The remaining notes are on the crystal's structure and ground state.", "r²SCAN puts the magnetic metals Cr, Fe and Co too low in energy beside many of their compounds, so one that has been made can seem unstable, most of all where that element is among its competing phases.", "r²SCAN can give a metal moments that are too large, or that the real one lacks, and can choose the wrong order."], "structure": {"cell": {"a": 3.823, "b": 9.909, "c": 12.83}, "sites": [["Hf", "8f", 0, 0.0771, 0.1156], ["Zr", "4c", 0, 0.3665, 0.25], ["Co", "8f", 0, 0.2207, 0.5795], ["Si", "4c", 0, 0.666, 0.25], ["Si", "8f", 0, 0.3895, 0.0423]], "relaxed_in": "r²SCAN", "starting_structure": "a calculated one, made by putting other elements into a structure from the Materials Project or the Crystallography Open Database and relaxing it with the learned potential PET-OMat"}, "values": {"plasma_frequency_eV": 2.79, "rms_fermi_velocity_1e5_m_per_s": 2.96, "resistivity_times_mean_free_path_1e-16_ohm_m2": 20.7, "lowest_plasma_frequency_eV": 2.18, "highest_plasma_frequency_eV": 3.17, "resistivity_times_mean_free_path_along_best_axis_1e-16_ohm_m2": 16.8, "resistivity_times_mean_free_path_along_worst_axis_1e-16_ohm_m2": 31.3, "spin_polarisation_of_current_percent": 18}, "ground_state": {"method": "r²SCAN", "program": "dft", "energy_above_hull_meV_per_atom": 19, "magnetic_order": "ferromagnetic"}, "notes_on_the_results": {"notes": ["The plasma frequency is 3.17 eV along b, 2.92 along a and 2.18 along c, with a root mean square of 2.79.", "The resistivity times λ is 16.8 × 10⁻¹⁶ Ω m² along b, 18.5 along a and 31.3 along c, with a harmonic mean of 20.7.", "The mean plasma frequency is 2.15 eV for the majority spin and 1.78 eV for the minority spin, which add in squares. In these sums the two spins have 0.17 and 0.35 states per eV and atom, with root-mean-square velocities of 4.00 and 2.30 × 10⁵ m/s. With one relaxation time, the current's spin polarisation is 18%, in favour of the majority spin."]}, "run_times": {"this_property": ["r²SCAN single point with band energies, 5 runs (16 atoms, 480 k-points, spin-polarised): from 46 s (bands at 68 k-points) to 96 s (bands at 320 k-points) on 16 vCPUs (AMD EPYC), summing to 6.5 min.", "BoltzTraP2, band interpolation and Boltzmann transport, 3 runs (16 atoms, 20 bands): from 7 s (68 irreducible k-points) to 9 s (428 irreducible k-points) on 4 vCPUs (AMD EPYC), summing to 23 s.", "Together these used 1.8 vCPU-hours."]}}